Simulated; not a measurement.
{"series": "A free film of a compound in the phase rock salt (Fm-3m) with (100) faces, 8 layers of cations thick, in a 2×2 cell, at its crystal's own lattice, with 2 × (HF taken up) on each face of the cell", "what_changes": "the compound", "about": "These values are gathered from the members' own records, and the series may have further members that aren't given here. A pair of members is compared in the methods that have both. The methods disagree on it if two put it in opposite orders, each by more than any stated margin, and it's otherwise too close to tell if one is within that margin. Signs are counted likewise. A percentage is null where the mean size is within the margin. Agreement between methods doesn't show that they're right.", "quantities": [{"quantity": "the mean surface energy of its two faces, against free HF at 0 K, in J/m²", "methods_and_checks": ["Single points, in VASP unless another code is named, on r²SCAN+rVV10 structures that the learned potential PET-MAD searched, at 0 K with static nuclei. One-shot HSE06 is HSE06's energy and levels on r²SCAN+rVV10's orbitals, without self-consistency. It hasn't been checked against measurements. A search with twice the effort, from another seed, found a lower form, by over 0.02 J/m², in 3 of 34 films with an ending or moved ions that keep their phase. The largest gain was 0.09 J/m², or 8% of their mean surface energy. The records give the forms so found, but a film with no such start may have missed as much."], "members": [{"member": "AlN", "note": "A film that we count as having left this phase is 1.45 J/m² lower in r²SCAN+rVV10. Any faces with which it leaves its phase are passed over, so its faces needn't be those that it has at other thicknesses.", "r²SCAN+rVV10": -0.062, "r²SCAN": -0.367, "PBEsol": 0.026, "LDA": 0.026, "one-shot HSE06": -0.266}, {"member": "GaN", "note": "A film that we count as having left this phase is 3.83 J/m² lower in r²SCAN+rVV10. Any faces with which it leaves its phase are passed over, so its faces needn't be those that it has at other thicknesses.", "r²SCAN+rVV10": -0.921, "r²SCAN": -1.309, "PBEsol": -1.166, "LDA": -1.136, "one-shot HSE06": -1.388}, {"member": "ZnO", "r²SCAN+rVV10": -0.193, "r²SCAN": -0.451, "PBEsol": -0.387, "LDA": -0.411, "one-shot HSE06": -0.56}, {"member": "MgO", "r²SCAN+rVV10": -0.011, "r²SCAN": -0.135, "PBEsol": -0.129, "LDA": -0.169, "one-shot HSE06": -0.125}], "agreement": {"margin": 0.02, "all methods": {"on_each_member's_sign": {"agree": 2, "disagree": 1, "too_close_to_tell": 1}, "on_each_pair's_order": {"agree": 5, "disagree": 1}}, "r²SCAN against r²SCAN+rVV10": {"on_each_member's_sign": {"agree": 3, "disagree": 0, "too_close_to_tell": 1}, "on_each_pair's_order": {"agree": 6, "disagree": 0}, "mean_difference": -0.269, "mean_absolute_difference_as_percent_of_the_mean_size": 90.6, "mean_absolute_difference_in_changes_between_members_as_percent_of_their_mean_size": 29.3}, "PBEsol against r²SCAN+rVV10": {"on_each_member's_sign": {"agree": 2, "disagree": 1, "too_close_to_tell": 1}, "on_each_pair's_order": {"agree": 5, "disagree": 1}, "mean_difference": -0.117, "mean_absolute_difference_as_percent_of_the_mean_size": 54.3, "mean_absolute_difference_in_changes_between_members_as_percent_of_their_mean_size": 37.6}, "LDA against r²SCAN+rVV10": {"on_each_member's_sign": {"agree": 2, "disagree": 1, "too_close_to_tell": 1}, "on_each_pair's_order": {"agree": 5, "disagree": 1}, "mean_difference": -0.126, "mean_absolute_difference_as_percent_of_the_mean_size": 57.2, "mean_absolute_difference_in_changes_between_members_as_percent_of_their_mean_size": 34.1}, "one-shot HSE06 against r²SCAN+rVV10": {"on_each_member's_sign": {"agree": 3, "disagree": 0, "too_close_to_tell": 1}, "on_each_pair's_order": {"agree": 6, "disagree": 0}, "mean_difference": -0.288, "mean_absolute_difference_as_percent_of_the_mean_size": 97.1, "mean_absolute_difference_in_changes_between_members_as_percent_of_their_mean_size": 42.7}}}, {"quantity": "the film's energy over the compound's usual crystal, against free HF at 0 K, in meV per cation", "methods_and_checks": ["Single points, in VASP unless another code is named, on r²SCAN+rVV10 structures that the learned potential PET-MAD searched, at 0 K with static nuclei. One-shot HSE06 is HSE06's energy and levels on r²SCAN+rVV10's orbitals, without self-consistency. It hasn't been checked against measurements. A search with twice the effort, from another seed, found a lower form, by over 0.02 J/m², in 3 of 34 films with an ending or moved ions that keep their phase. The largest gain was 0.09 J/m², or 8% of their mean surface energy. The records give the forms so found, but a film with no such start may have missed as much."], "members": [{"member": "AlN", "note": "A film that we count as having left this phase is 1.45 J/m² lower in r²SCAN+rVV10. Any faces with which it leaves its phase are passed over, so its faces needn't be those that it has at other thicknesses.", "r²SCAN+rVV10": 281.3, "r²SCAN": 284.6, "PBEsol": 210.4, "LDA": 191.4, "one-shot HSE06": 280.6}, {"member": "GaN", "note": "A film that we count as having left this phase is 3.83 J/m² lower in r²SCAN+rVV10. Any faces with which it leaves its phase are passed over, so its faces needn't be those that it has at other thicknesses.", "r²SCAN+rVV10": 739.9, "r²SCAN": 747.7, "PBEsol": 711.4, "LDA": 714.9, "one-shot HSE06": 779.1}, {"member": "ZnO", "r²SCAN+rVV10": 120.7, "r²SCAN": 139.5, "PBEsol": 171.7, "LDA": 158.5, "one-shot HSE06": 177.4}, {"member": "MgO", "r²SCAN+rVV10": -1.5, "r²SCAN": -18.5, "PBEsol": -17.7, "LDA": -23.1, "one-shot HSE06": -17.1}], "agreement": {"margin": 3.0, "all methods": {"on_each_member's_sign": {"agree": 3, "disagree": 0, "too_close_to_tell": 1}, "on_each_pair's_order": {"agree": 6, "disagree": 0}}, "r²SCAN against r²SCAN+rVV10": {"on_each_member's_sign": {"agree": 3, "disagree": 0, "too_close_to_tell": 1}, "on_each_pair's_order": {"agree": 6, "disagree": 0}, "mean_difference": 3.23, "mean_absolute_difference_as_percent_of_the_mean_size": 4.1, "mean_absolute_difference_in_changes_between_members_as_percent_of_their_mean_size": 4.7}, "PBEsol against r²SCAN+rVV10": {"on_each_member's_sign": {"agree": 3, "disagree": 0, "too_close_to_tell": 1}, "on_each_pair's_order": {"agree": 6, "disagree": 0}, "mean_difference": -16.2, "mean_absolute_difference_as_percent_of_the_mean_size": 14.6, "mean_absolute_difference_in_changes_between_members_as_percent_of_their_mean_size": 15.9}, "LDA against r²SCAN+rVV10": {"on_each_member's_sign": {"agree": 3, "disagree": 0, "too_close_to_tell": 1}, "on_each_pair's_order": {"agree": 6, "disagree": 0}, "mean_difference": -24.7, "mean_absolute_difference_as_percent_of_the_mean_size": 15.2, "mean_absolute_difference_in_changes_between_members_as_percent_of_their_mean_size": 16.2}, "one-shot HSE06 against r²SCAN+rVV10": {"on_each_member's_sign": {"agree": 3, "disagree": 0, "too_close_to_tell": 1}, "on_each_pair's_order": {"agree": 6, "disagree": 0}, "mean_difference": 19.9, "mean_absolute_difference_as_percent_of_the_mean_size": 9.8, "mean_absolute_difference_in_changes_between_members_as_percent_of_their_mean_size": 10.8}}}, {"quantity": "the film's gap, in eV", "methods_and_checks": ["Single points, in VASP unless another code is named, on r²SCAN+rVV10 structures that the learned potential PET-MAD searched, at 0 K with static nuclei. One-shot HSE06 is HSE06's energy and levels on r²SCAN+rVV10's orbitals, without self-consistency. The crystals' ionisation energies in HSE06, one-shot or self-consistent, against 9 from photoemission on oxides and GaN: 7% off on average (our mark is 10%), and 3 are too large in size; the changes between them are 71% off (mark 50%), and 24 of 27 go the right way. This missed our marks. A search with twice the effort, from another seed, found a lower form, by over 0.02 J/m², in 3 of 34 films with an ending or moved ions that keep their phase. The largest gain was 0.09 J/m², or 8% of their mean surface energy. The records give the forms so found, but a film with no such start may have missed as much. With hydrogen on the faces, the levels depend on which of several nearly tied arrangements is lowest. In 33 of our first 94 watered films with several forms, those within 0.1 eV of each other differed by over 0.5 eV in the vacuum's step, and by up to 1.9 eV, or 30% of an ionisation energy. One-shot gaps are wider than self-consistent ones by 10% in TiO2, 32% in CeO2, and within 5% of them in our other compounds that had both."], "members": [{"member": "AlN", "note": "A film that we count as having left this phase is 1.45 J/m² lower in r²SCAN+rVV10. Any faces with which it leaves its phase are passed over, so its faces needn't be those that it has at other thicknesses.", "r²SCAN+rVV10": 3.3, "one-shot HSE06": 4.09}, {"member": "GaN", "note": "A film that we count as having left this phase is 3.83 J/m² lower in r²SCAN+rVV10. Any faces with which it leaves its phase are passed over, so its faces needn't be those that it has at other thicknesses.", "r²SCAN+rVV10": 1.6, "one-shot HSE06": 2.29}, {"member": "ZnO", "r²SCAN+rVV10": 1.46, "one-shot HSE06": 2.75}, {"member": "MgO", "r²SCAN+rVV10": 5.0, "one-shot HSE06": 5.9}], "agreement": {"margin": 0.05, "one-shot HSE06 against r²SCAN+rVV10": {"on_each_member's_sign": {"agree": 4, "disagree": 0}, "on_each_pair's_order": {"agree": 5, "disagree": 1}, "mean_difference": 0.918, "mean_absolute_difference_as_percent_of_the_mean_size": 32.3, "mean_absolute_difference_in_changes_between_members_as_percent_of_their_mean_size": 15.5}}}, {"quantity": "the crystal's ionisation energy through the film's faces, as their mean, in eV", "methods_and_checks": ["Single points, in VASP unless another code is named, on r²SCAN+rVV10 structures that the learned potential PET-MAD searched, at 0 K with static nuclei. One-shot HSE06 is HSE06's energy and levels on r²SCAN+rVV10's orbitals, without self-consistency. The crystals' ionisation energies in HSE06, one-shot or self-consistent, against 9 from photoemission on oxides and GaN: 7% off on average (our mark is 10%), and 3 are too large in size; the changes between them are 71% off (mark 50%), and 24 of 27 go the right way. This missed our marks. A search with twice the effort, from another seed, found a lower form, by over 0.02 J/m², in 3 of 34 films with an ending or moved ions that keep their phase. The largest gain was 0.09 J/m², or 8% of their mean surface energy. The records give the forms so found, but a film with no such start may have missed as much. With hydrogen on the faces, the levels depend on which of several nearly tied arrangements is lowest. In 33 of our first 94 watered films with several forms, those within 0.1 eV of each other differed by over 0.5 eV in the vacuum's step, and by up to 1.9 eV, or 30% of an ionisation energy. One-shot gaps are wider than self-consistent ones by 10% in TiO2, 32% in CeO2, and within 5% of them in our other compounds that had both."], "members": [{"member": "AlN", "note": "A film that we count as having left this phase is 1.45 J/m² lower in r²SCAN+rVV10. Any faces with which it leaves its phase are passed over, so its faces needn't be those that it has at other thicknesses.", "r²SCAN+rVV10": 5.7, "one-shot HSE06": 6.26}, {"member": "GaN", "note": "A film that we count as having left this phase is 3.83 J/m² lower in r²SCAN+rVV10. Any faces with which it leaves its phase are passed over, so its faces needn't be those that it has at other thicknesses.", "r²SCAN+rVV10": 6.12, "one-shot HSE06": 6.59}, {"member": "ZnO", "r²SCAN+rVV10": 4.3, "one-shot HSE06": 5.31}, {"member": "MgO", "r²SCAN+rVV10": 6.58, "one-shot HSE06": 7.36}], "agreement": {"margin": 0.05, "one-shot HSE06 against r²SCAN+rVV10": {"on_each_member's_sign": {"agree": 4, "disagree": 0}, "on_each_pair's_order": {"agree": 6, "disagree": 0}, "mean_difference": 0.705, "mean_absolute_difference_as_percent_of_the_mean_size": 12.4, "mean_absolute_difference_in_changes_between_members_as_percent_of_their_mean_size": 25.3}}}, {"quantity": "the energy of the change from the bare film, against free HF at 0 K, in eV for each (HF taken up)", "methods_and_checks": ["Single points, in VASP unless another code is named, on r²SCAN+rVV10 structures that the learned potential PET-MAD searched, at 0 K with static nuclei. One-shot HSE06 is HSE06's energy and levels on r²SCAN+rVV10's orbitals, without self-consistency. It hasn't been checked against measurements. A search with twice the effort, from another seed, found a lower form, by over 0.02 J/m², in 3 of 34 films with an ending or moved ions that keep their phase. The largest gain was 0.09 J/m², or 8% of their mean surface energy. The records give the forms so found, but a film with no such start may have missed as much."], "members": [{"member": "AlN", "note": "A film that we count as having left this phase is 1.45 J/m² lower in r²SCAN+rVV10. Any faces with which it leaves its phase are passed over, so its faces needn't be those that it has at other thicknesses.", "r²SCAN+rVV10": -1.901, "r²SCAN": -1.933, "PBEsol": -1.507, "LDA": -1.705, "one-shot HSE06": -1.778}, {"member": "GaN", "note": "A film that we count as having left this phase is 3.83 J/m² lower in r²SCAN+rVV10. Any faces with which it leaves its phase are passed over, so its faces needn't be those that it has at other thicknesses.", "r²SCAN+rVV10": -2.58, "r²SCAN": -2.667, "PBEsol": -2.456, "LDA": -2.65, "one-shot HSE06": -2.678}, {"member": "ZnO", "r²SCAN+rVV10": -1.445, "r²SCAN": -1.443, "PBEsol": -1.272, "LDA": -1.561, "one-shot HSE06": -1.377}, {"member": "MgO", "r²SCAN+rVV10": -1.417, "r²SCAN": -1.348, "PBEsol": -1.236, "LDA": -1.491, "one-shot HSE06": -1.209}], "agreement": {"margin": 0.03, "all methods": {"on_each_member's_sign": {"agree": 4, "disagree": 0}, "on_each_pair's_order": {"agree": 5, "disagree": 0, "too_close_to_tell": 1}}, "r²SCAN against r²SCAN+rVV10": {"on_each_member's_sign": {"agree": 4, "disagree": 0}, "on_each_pair's_order": {"agree": 5, "disagree": 0, "too_close_to_tell": 1}, "mean_difference": -0.012, "mean_absolute_difference_as_percent_of_the_mean_size": 2.6, "mean_absolute_difference_in_changes_between_members_as_percent_of_their_mean_size": 12.7}, "PBEsol against r²SCAN+rVV10": {"on_each_member's_sign": {"agree": 4, "disagree": 0}, "on_each_pair's_order": {"agree": 5, "disagree": 0, "too_close_to_tell": 1}, "mean_difference": 0.218, "mean_absolute_difference_as_percent_of_the_mean_size": 11.9, "mean_absolute_difference_in_changes_between_members_as_percent_of_their_mean_size": 20.7}, "LDA against r²SCAN+rVV10": {"on_each_member's_sign": {"agree": 4, "disagree": 0}, "on_each_pair's_order": {"agree": 5, "disagree": 0, "too_close_to_tell": 1}, "mean_difference": -0.016, "mean_absolute_difference_as_percent_of_the_mean_size": 6.2, "mean_absolute_difference_in_changes_between_members_as_percent_of_their_mean_size": 23.8}, "one-shot HSE06 against r²SCAN+rVV10": {"on_each_member's_sign": {"agree": 4, "disagree": 0}, "on_each_pair's_order": {"agree": 5, "disagree": 0, "too_close_to_tell": 1}, "mean_difference": 0.0753, "mean_absolute_difference_as_percent_of_the_mean_size": 6.8, "mean_absolute_difference_in_changes_between_members_as_percent_of_their_mean_size": 24.7}}}, {"quantity": "the mean surface stress, in N/m", "methods_and_checks": ["Single points, in VASP unless another code is named, on r²SCAN+rVV10 structures that the learned potential PET-MAD searched, at 0 K with static nuclei. One-shot HSE06 is HSE06's energy and levels on r²SCAN+rVV10's orbitals, without self-consistency. It hasn't been checked against measurements. A search with twice the effort, from another seed, found a lower form, by over 0.02 J/m², in 3 of 34 films with an ending or moved ions that keep their phase. The largest gain was 0.09 J/m², or 8% of their mean surface energy. The records give the forms so found, but a film with no such start may have missed as much."], "members": [{"member": "AlN", "note": "A film that we count as having left this phase is 1.45 J/m² lower in r²SCAN+rVV10. Any faces with which it leaves its phase are passed over, so its faces needn't be those that it has at other thicknesses.", "r²SCAN+rVV10": 0.86}, {"member": "GaN", "note": "A film that we count as having left this phase is 3.83 J/m² lower in r²SCAN+rVV10. Any faces with which it leaves its phase are passed over, so its faces needn't be those that it has at other thicknesses.", "r²SCAN+rVV10": 0.28}, {"member": "ZnO", "r²SCAN+rVV10": 0.8}, {"member": "MgO", "r²SCAN+rVV10": 2.31}]}]}